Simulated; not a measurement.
{"formula": "K2ThPuSe4", "space_group": "P2/m", "property": "relaxed structure and formation energy", "method": {"name": "r²SCAN+rVV10", "program": "dft", "known_error": "On compounds of Pa to Cm in our tests, with or without rVV10, it missed over 50 measured formation enthalpies by 0.07 to 0.08 eV per atom and 147 volumes by 2.2% on average."}, "notes": ["A learned potential took the relaxation's first steps, and DFT finished it. No distortion of lower symmetry was looked for, except any that an order of spins or orbitals brings, so the crystal may be unstable against one.", "The hull is built from a list of measured and predicted phases of these elements, in the same method. Most of those were relaxed by a learned potential and then loosely by DFT, which in a few left the potential's cell as it was.", "In our tests the cohesive energies of Th to Cm missed by up to 1 eV per atom.", "The density takes Pu's mass number as 244.", "The states at the Fermi level are averaged over about 0.1 eV.", "A label such as K1 counts that element's sites, in the structure's order.", "The formation energy is relative to bcc K, fcc Th, distorted δ-Pu (not its usual form, antiferromagnetic in r²SCAN+rVV10, unlike the real metal) and trigonal Se.", "Our list of phases has no other structure of this formula, so none was compared.", "A partly filled 5f shell has several states in r²SCAN, and a calculation can end in one that is up to 0.1 eV per atom above the lowest, with another gap and another ranking of the magnetic orders. In our tests, r²SCAN's volumes for metals with moments on plutonium ran from 6% too small to 10% too large.", "The moments on plutonium are the spins alone, without the orbital moment, which opposes the spin and is usually as large or larger. The real moments on plutonium, and their order, may be quite different, and in many such metals they vanish. With five 5f electrons plutonium's real moment is about 1 μB at most, and with six it is zero, so a larger spin here doesn't mean a larger real moment.", "Thorium and plutonium have no stable isotopes, so this crystal is radioactive.", "DFT can miss strong correlation in the 5f bands of plutonium, so the real states at the Fermi level may be quite different.", "r²SCAN+rVV10 can give a metal moments that are too large, or that the real one lacks, and can choose the wrong order."], "caution": "Some of these results are doubtful; see the notes after them.", "structure": {"cell": {"a": 7.45, "b": 4.294, "c": 7.962, "beta": 107.99}, "sites": [["K", "1a", 0, 0, 0], ["K", "1e", 0.5, 0.5, 0], ["Th", "1f", 0, 0.5, 0.5], ["Pu", "1g", 0.5, 0, 0.5], ["Se", "2m", 0.2339, 0, 0.7156], ["Se", "2n", 0.2545, 0.5, 0.2862]], "relaxed_in": "r²SCAN+rVV10", "before_relaxation": {"source": "a calculated one from the Alexandria database", "space_group": "P2/m", "cell": {"a": 7.454, "b": 4.321, "c": 8.102, "beta": 107.89}, "sites": [["K", "1a", 0, 0, 0], ["K", "1e", 0.5, 0.5, 0], ["Th", "1f", 0, 0.5, 0.5], ["Pu", "1g", 0.5, 0, 0.5], ["Se", "2m", 0.2332, 0, 0.712], ["Se", "2n", 0.2594, 0.5, 0.2912]]}}, "values": {"formation_energy_eV_per_atom": -1.837, "energy_above_hull_meV_per_atom": 30, "cohesive_energy_eV_per_atom": 4.68, "band_gap_eV": 0.0, "states_at_fermi_level_per_eV_per_atom": 0.31, "unenhanced_sommerfeld_coefficient_mJ_per_K2_per_mol_of_atoms": 0.73, "density_g_per_cm3": 5.97, "volume_Å3_per_atom": 30.28, "magnetic_order": "antiferromagnetic", "kind_of_order_is_decided_in_this_method": false, "net_moment_μB_per_formula_unit": 0.0, "formation_energy_with_spin_orbit_eV_per_atom": -1.814, "band_gap_with_spin_orbit_eV": 0.0, "states_at_fermi_level_with_spin_orbit_per_eV_per_atom": null, "dimensions_of_bonding": 3, "is_polar": false, "nearest_neighbours_Å": {"Th–Se": 2.91, "Pu–Se": 2.99, "K–Se": 3.26}, "neighbours": {"K1": "6 Se (2 at 3.26 and 4 at 3.28 Å) [KSe₆ octahedron, angles 81 to 99°]", "K2": "6 Se (4 at 3.30 and 2 at 3.33 Å) [KSe₆ octahedron, angles 81 to 99°]", "Th": "6 Se (2 at 2.91 and 4 at 2.96 Å) [ThSe₆ octahedron, angles 87 to 93°]", "Pu": "6 Se (4 at 2.99 and 2 at 3.00 Å) [PuSe₆ octahedron, angles 86 to 94°]", "Se1": "2 Th at 2.96 Å, 1 Pu at 3.00 Å and 3 K (1 at 3.26 and 2 at 3.30 Å)", "Se2": "1 Th at 2.91 Å, 2 Pu at 2.99 Å and 3 K (2 at 3.28 and 1 at 3.33 Å)"}, "lowest_mixture_of_other_formulas": [{"formula": "K2ThSe3", "space_group": "C2/m", "share_of_atoms": 0.75, "formation_energy_eV_per_atom": -1.852, "structure_is_from": "Alexandria"}, {"formula": "PuSe", "space_group": "R-3m", "share_of_atoms": 0.25, "formation_energy_eV_per_atom": -1.914, "structure_is_from": "the Materials Project"}], "energy_above_that_mixture_meV_per_atom": 30}, "notes_on_the_results": {"notes": ["The values with spin–orbit coupling rest on a further run, with no atom moved and the spins started along c. All the others leave it out. With Pa to Cm we haven't tested the coupling's effect on the formation energy against measurement, and it can differ much between functionals and between programs. The states vary steeply with energy near the Fermi level, so their average can be far from the density at that level itself.", "Through its 6 Se, Th shares edges with 2 Th and 4 Pu. Through its 6 Se, Pu shares edges with 4 Th and 2 Pu. That count leaves out K.", "The magnetic order is undecided, since the lowest states are too close to rank with confidence."]}, "run_times": {"relaxation_and_ground_state": ["The learned potential PET-OMat, first guess at the structure, which DFT may not use (8 atoms): 11 s on 4 vCPUs (AMD EPYC).", "r²SCAN+rVV10 single point (8 atoms, 36 k-points, spin-polarised): 99 s on 4 vCPUs (Intel Xeon).", "r²SCAN+rVV10 single point, 13 runs (spin-polarised): from 44 s (16 atoms, 64 k-points, light settings) to 5.6 min (32 atoms, 32 k-points, light settings) on 16 vCPUs (Intel Xeon), summing to 24 min.", "r²SCAN+rVV10 relaxation (8 atoms, 168 k-points, spin-polarised, 6 steps): 5.8 min on 16 vCPUs (Intel Xeon).", "r²SCAN+rVV10 single point with band energies (16 atoms, 216 k-points, bands at 162 k-points, spin-polarised): 5.1 min on 16 vCPUs (Intel Xeon).", "r²SCAN+rVV10 single point with density of states (16 atoms, 40 k-points, 320-point k-mesh for the density of states, spin-polarised): 1.7 min on 16 vCPUs (Intel Xeon).", "r²SCAN+rVV10+SOC single point with density of states (16 atoms, 40 k-points, 320-point k-mesh for the density of states): 23 min on 16 vCPUs (Intel Xeon).", "Together these used 16 vCPU-hours."]}}